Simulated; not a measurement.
{"subject": "Diffusion of one Rh adatom at an A step (with a square microfacet) of Al(111)", "series": ["Adatoms at an A step (with a square microfacet) of Al(111), in which the adatom changes", "Rh adatoms at an A step (with a square microfacet) of metals' close-packed faces, in which the substrate's metal changes"], "substrate": "The cell has Al₈₀ and one adatom, in 11.28 × 11.63 Å at 90°, and is 24.7 Å high. It was cut from the fcc crystal (a = 3.990 Å in r²SCAN+rVV10), with close-packed rows along x, and its lowest 40 atoms are held. The slab is the vicinal (3 2 2) face, whose straight steps have no kinks and lie only four or five rows apart. The clean slab was relaxed in each semilocal method, also from one random shake, which found nothing lower by over 0.02 eV. No other reconstruction was tried, whatever the real face does.", "method": {"r²SCAN+rVV10": "Plane-wave PAW in the DFT code, with a cutoff of 450 eV (the middle of a smooth one), 3 × 3 k-points centred on Γ, Gaussian smearing of 0.15 eV extrapolated to zero, and a dipole correction. Sites and saddles were run without spin, unless a test of each found a lower magnetic state. Each site and saddle is converged to 0.03 eV/Å on DFT's own forces, and each saddle's DFT curvature along its path is negative or nearly zero, unless a doubt says otherwise. Forces had an SCF tolerance of 1e-6 eV an atom, which is looser than the default. Each energy had the default, and the program's search for lower electronic states.", "PBEsol": "Converged in the same way at its own lattice constant (+0.6%), with a cutoff of 420 eV. Its points began at r²SCAN+rVV10's, and it had no search of its own for other sites or paths.", "RPBE": "Converged in the same way at its own lattice constant (+1.9%), with a cutoff of 420 eV. Its points began at r²SCAN+rVV10's, and it had no search of its own for other sites or paths.", "search": "The learned potential PET-MAD-S v1.6.0, corrected to this case's 49 r²SCAN+rVV10 points, proposed the structures. From 19 unlike places it found 7 sites and traced 6 paths between sites. Exchange with the surface's atoms isn't covered. Every energy here is DFT's, but which sites a saddle joins, and the stability of each point in other directions, rest on that corrected potential.", "left_out": "The energies have no zero-point or thermal part, and no spin–orbit coupling. The cell is neutral, and the surface has no defects but those named."}, "known_errors": ["Against 5 measured barriers along steps, r²SCAN+rVV10's median error is 35% (0.27 eV), and against 10 measured Ehrlich–Schwoebel barriers it is 0.15 eV (120% of their mean size), with 0.68 eV the worst. PBEsol's are 39% and 136%, and RPBE's 30% and 98%. Always guessing the median measured value would err by 18% and 0.05 eV (44%), so both miss our marks. It was noticed afterwards that one measured descent probably counts from a trap at the step's brink. Counted so, r²SCAN+rVV10's median error falls to 0.10 eV (85%), which still misses. Real steps have kinks, at which descent can be easier. On flat faces, mostly of metals, r²SCAN+rVV10's barriers have a median error of 26% against 87 measurements, which misses our mark of 20%.", "Against 26 measured adsorption energies of metal atoms, nearly all on metals, r²SCAN+rVV10's median error is 26% (0.53 eV; always guessing the measured median gives 15%), and it binds too strongly in 21. That misses our mark of 10%.", "A harder search from other starts, begun on another potential, was made for 7 random cases of this sort (1 slower one had not ended, and may do worse). It changed none of 27 barriers by over 0.03 eV, and 1 more had a value in only one of the searches. Rearranged structures are only met by chance, and it met one over 0.1 eV below the usual search's lowest in none of those cases.", "In 4 random cases at steps, one more layer with a finer k-mesh and more vacuum changed barriers by a mean of 0.02 eV (4% of their mean size) and at most 0.05 eV, and adsorption energies by a mean of 0.01 eV (1% or less of their mean size) and at most 0.01 eV. It changed one case's Ehrlich–Schwoebel barriers by more, from +0.09 to -0.06 eV by a hop, and from -0.07 to -0.16 by exchange. Wider terraces weren't tried. "], "meanings": "An adsorption energy is from the clean slab and the free atom, and is negative where the atom binds. The terrace's hop runs along the step, between the first and second rows behind the edge's own. A barrier for descending counts from the lowest site at the brink, or from the terrace's if the brink has none. An Ehrlich–Schwoebel barrier is the descent's saddle less that of the terrace's hop. In an exchange the adatom takes the place of an atom of the edge, and pushes it out to the step's foot. Exchange on the terrace and along the foot isn't covered, though on some (100) faces it is the terrace's easier move.", "doubts": ["Some of these results are doubtful; see the notes after them."], "energies_eV": {"barrier for hopping on the terrace": {"r²SCAN+rVV10": 0.161, "PBEsol": 0.212, "RPBE": 0.151}, "barrier for hopping along the step's foot": {"r²SCAN+rVV10": 0.804, "PBEsol": 0.744, "RPBE": 0.671}, "energy at the step's foot, from the terrace": {"r²SCAN+rVV10": -1.27, "PBEsol": -1.273, "RPBE": -1.03}, "adsorption energy at the step's foot": {"r²SCAN+rVV10": -6.83, "PBEsol": -7.721, "RPBE": -6.229}, "adsorption energy in the rearranged structure": {"r²SCAN+rVV10": -7.361}}, "not_found": ["r²SCAN+rVV10 has no barrier for descending by a hop, as the paths that were tried lead down into a rearranged structure."], "agreement_between_methods": ["The barrier for hopping along the step's foot spans 0.133 eV among these 3 methods, or 18% of their mean size.", "The adsorption energy at the step's foot spans 1.492 eV among these 3 methods, or 22% of their mean size.", "They agree on the sign of each energy that more than one of them gives."], "sites_and_saddles_in_r²SCAN+rVV10": {"terrace site": {"nearest_neighbours_A": "2 Al at 2.29, 1 Al at 2.51, 1 Al at 2.56", "distance_beyond_the_edge's_row_A": -3.52, "height_over_the_edge's_row_A": 1.42, "most_displaced_atom_of_the_slab": "Al, by 0.37 Å", "adatom's_Hirshfeld_moment_muB": 0.0, "change_in_the_work_function_eV": -0.04, "atoms_around_the_adatom_A": "Rh 0.00 0.00 0.00; Al 0.81 1.20 -1.77; Al -0.95 -1.71 -1.20; Al 1.89 -1.31 -1.01; Al -1.97 0.91 -1.36; Al 0.64 -1.08 -3.62; Al 0.61 -3.88 -0.68; Al 3.58 1.03 -1.66; Al -0.74 3.39 -2.15; Al -3.67 -1.48 -1.18"}, "saddle on the terrace": {"energy_over_the_terrace_site_eV": 0.161, "nearest_neighbours_A": "2 Al at 2.31, 1 Al at 2.34", "distance_beyond_the_edge's_row_A": -3.93, "height_over_the_edge's_row_A": 1.58, "most_displaced_atom_of_the_slab": "Al, by 0.15 Å", "adatom's_Hirshfeld_moment_muB": 0.0, "change_in_the_work_function_eV": -0.08, "adatom's_rough_share_of_the_motion_along_the_path": 0.45, "atoms_around_the_adatom_A": "Rh 0.00 0.00 0.00; Al 1.38 0.63 -1.74; Al -0.18 -1.96 -1.22; Al -1.60 0.58 -1.61; Al 2.64 -1.81 -1.21; Al -0.13 2.93 -2.20; Al -3.00 -1.87 -1.26; Al 1.27 -1.51 -3.68"}, "site at the step's foot": {"energy_over_the_terrace_site_eV": -1.27, "nearest_neighbours_A": "1 Al at 2.34, 1 Al at 2.35, 2 Al at 2.45, 1 Al at 2.62", "distance_beyond_the_edge's_row_A": 1.8, "height_over_the_edge's_row_A": -0.65, "most_displaced_atom_of_the_slab": "Al, by 0.32 Å", "adatom's_Hirshfeld_moment_muB": 0.0, "change_in_the_work_function_eV": 0.04, "atoms_around_the_adatom_A": "Rh 0.00 0.00 0.00; Al 1.63 -0.28 -1.66; Al -1.63 -0.28 -1.66; Al 1.51 1.90 0.35; Al -1.51 1.90 0.35; Al 0.00 -2.47 -0.87; Al 0.00 2.03 -2.03; Al -2.86 -2.68 -1.13; Al 2.87 -2.68 -1.14; Al 0.00 0.10 -4.08; Al 2.84 2.19 -2.15; Al -2.84 2.19 -2.16"}, "saddle along the step's foot": {"energy_over_the_terrace_site_eV": -0.466, "nearest_neighbours_A": "1 Al at 2.25, 2 Al at 2.44, 1 Al at 2.58", "distance_beyond_the_edge's_row_A": 2.83, "height_over_the_edge's_row_A": -0.79, "most_displaced_atom_of_the_slab": "Al, by 0.52 Å", "adatom's_Hirshfeld_moment_muB": 0.0, "change_in_the_work_function_eV": 0.01, "adatom's_rough_share_of_the_motion_along_the_path": 0.44, "atoms_around_the_adatom_A": "Rh 0.00 0.00 0.00; Al 0.00 0.88 -2.07; Al -1.42 -1.69 -1.02; Al 1.42 -1.69 -1.02; Al 0.00 2.58 0.11; Al -2.71 0.73 -1.38; Al 2.71 0.73 -1.38; Al 0.00 -1.31 -3.70; Al -2.87 2.90 0.25; Al 2.87 2.90 0.25; Al 0.00 -4.12 -0.67; Al -1.44 3.20 -2.25; Al 1.45 3.20 -2.25"}, "rearranged structure": {"energy_over_the_terrace_site_eV": -1.8, "nearest_neighbours_A": "1 Al at 2.46, 1 Al at 2.51, 1 Al at 2.58, 2 Al at 2.60, 1 Al at 2.64, 1 Al at 2.68, 1 Al at 2.79", "distance_beyond_the_edge's_row_A": -0.18, "height_over_the_edge's_row_A": -0.42, "most_displaced_atom_of_the_slab": "Al, by 2.44 Å, with its neighbours 1 Rh at 2.60, 1 Al at 2.60, 1 Al at 2.64, 2 Al at 2.77 Å", "adatom's_Hirshfeld_moment_muB": 0.0, "change_in_the_work_function_eV": -0.01, "atoms_around_the_adatom_A": "Rh 0.00 0.00 0.00; Al 1.40 0.15 -2.02; Al -1.44 0.19 -2.04; Al 1.36 2.19 -0.06; Al 1.16 -2.19 0.77; Al -1.41 2.19 -0.05; Al -0.21 -2.19 -1.45; Al -2.65 -0.23 0.38; Al 2.76 -0.13 0.40; Al -0.03 2.58 -2.50; Al 2.86 -2.29 -1.41; Al -2.95 -2.32 -1.39"}}, "clean_surface": {"work_function_eV": {"r²SCAN+rVV10": 4.23, "PBEsol": 4.17, "RPBE": 4.04}}, "free_atom": {"moment_muB": {"r²SCAN+rVV10": 3.0, "PBEsol": 3.0, "RPBE": 3.0}}, "notes_on_the_results": {"doubts": ["The search met a structure in which the atom has gone beneath the surface, or displaced or reacted with its atoms, and which is 0.53 eV lower in r²SCAN+rVV10. So any barriers are those of a metastable adatom, and the barrier to that structure, which wasn't calculated, may be lower.", "In r²SCAN+rVV10 a path between sites leads down into a rearranged structure, on the corrected potential. It wasn't counted as a hop, so the atom may well sink or react before it hops, and no rates are given."]}, "run_times": ["r²SCAN+rVV10 relaxation of a bulk metal in the DFT code (1 atoms): 7 s on 8 vCPUs (AMD EPYC).", "r²SCAN+rVV10 relaxation of a clean slab (80 atoms): 116 s on 16 vCPUs (AMD EPYC).", "search for sites and paths on the learned potential PET-MAD-S v1.6.0 (81 atoms): 325 s on 8 vCPUs (Intel Xeon).", "r²SCAN+rVV10 single points that steer the search in the DFT code, 8 runs (81 atoms): 10 to 19 s each on one H100.", "search for sites and paths on the learned potential PET-MAD-S v1.6.0, corrected to the DFT points so far, 5 runs (81 atoms): 219 to 1,222 s each on 8 vCPUs (AMD EPYC, Intel Xeon).", "r²SCAN+rVV10 points that settle a minimum, and its search for lower states, in the DFT code, 5 runs (81 atoms): 30 to 55 s each on one H100.", "r²SCAN+rVV10 points that settle a saddle, and its search for lower states, in the DFT code, 6 runs (81 atoms): 29 to 67 s each on one H100.", "r²SCAN+rVV10 single point of a clean slab, with the search for lower states, in the DFT code (80 atoms): 119 s on 16 vCPUs (AMD EPYC).", "r²SCAN+rVV10 states of a free atom in the DFT code (1 atoms): 35 s on 8 vCPUs (AMD EPYC).", "PBEsol relaxation of a bulk metal in the DFT code (1 atoms): 5 s on 8 vCPUs (AMD EPYC).", "PBEsol relaxation of a clean slab, 2 runs (80 atoms): 12 to 68 s each on 16 vCPUs (AMD EPYC).", "PBEsol single point of a clean slab, with the search for lower states, in the DFT code (80 atoms): 74 s on 16 vCPUs (AMD EPYC).", "PBEsol states of a free atom in the DFT code (1 atoms): 15 s on 8 vCPUs (AMD EPYC).", "PBEsol points that settle a minimum, and its search for lower states, in the DFT code, 2 runs (81 atoms): 26 to 31 s each on one H100.", "PBEsol points that settle a saddle, and its search for lower states, in the DFT code, 3 runs (81 atoms): 25 to 41 s each on one H100.", "RPBE relaxation of a bulk metal in the DFT code (1 atoms): 6 s on 8 vCPUs (AMD EPYC).", "RPBE relaxation of a clean slab, 2 runs (80 atoms): 13 to 66 s each on 16 vCPUs (AMD EPYC).", "RPBE single point of a clean slab, with the search for lower states, in the DFT code (80 atoms): 107 s on 16 vCPUs (AMD EPYC).", "RPBE states of a free atom in the DFT code (1 atoms): 13 s on 8 vCPUs (AMD EPYC).", "RPBE points that settle a minimum, and its search for lower states, in the DFT code, 2 runs (81 atoms): 30 to 31 s each on one H100.", "RPBE points that settle a saddle, and its search for lower states, in the DFT code, 3 runs (81 atoms): 27 to 32 s each on one H100."]}